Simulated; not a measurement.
{"formula": "Pd4S", "space_group": "P-42_1c", "property": "vacancy", "of": {"defect": "Pd vacancy", "charge": 0}, "method": {"name": "r²SCAN supercell, relaxed in a fixed cell", "program": "dft", "known_error": "In 25 pure metals the vacancy's energy was 0.3 eV from the measured one on average and up to 1.1 eV off; no alloy or metallic compound was checked, and of magnetic compounds only two oxides, whose O vacancies were 0.3 and 0.9 eV too high."}, "notes": ["It is in a supercell of 80 atoms that repeats every 11.2 Å.", "In the compound the chemical potential of Pd is at most its element's, and wherever it is lower, the vacancy costs less by as much."], "values": {"formation_energy_with_its_atom_put_in_its_element_eV": 0.65, "the_same_with_no_atom_moved_eV": 0.76, "element_as": "fcc Pd (space group Fm-3m, ferromagnetic in r²SCAN, unlike the real metal; the moments lower it by about 10 meV per atom)", "change_of_net_moment_muB": 0.0}, "structure": {"cell": {"a": 5.15, "c": 5.617}, "sites": [["Pd", "8e", 0.1488, 0.2676, 0.3421], ["S", "2a", 0, 0, 0]], "relaxed_in": "r²SCAN", "starting_structure": "a calculated one from the Materials Project"}, "ground_state": {"method": "r²SCAN", "program": "dft", "energy_above_hull_meV_per_atom": 0, "magnetic_order": "none"}, "notes_on_the_results": {"notes": ["Relaxing moves the nearest atoms: 2 S by 0.02 Å outwards on average; 2 Pd by 0.10 Å inwards on average.", "A learned potential (PET-OMat) gave DFT its first guess, and found no other low minimum by pushing the atoms around this vacancy."]}, "run_times": {"this_property": ["The learned potential PET-OMat, relaxations of a supercell with a vacancy (79 atoms, 1 defect position): 29 s on 16 vCPUs (AMD EPYC).", "r²SCAN relaxation in a fixed cell, 2 runs (3×3×3 k-mesh, 4 steps): 3.7 min (79 atoms) and 3.9 min (80 atoms) on 16 vCPUs (AMD EPYC).", "r²SCAN single point, 4 runs (79 atoms): from 2.1 min (3×3×3 k-mesh) to 10 min (5×5×5 k-mesh) on 16 vCPUs, summing to 23 min.", "r²SCAN single point, 2 runs (10 atoms): 15 s (216 k-points) and 41 s (1,000 k-points) on 4 vCPUs (AMD EPYC).", "Together these used 8.3 vCPU-hours.", "Its runs, timed or not, include those on the perfect crystal, but not any shared ones behind its element's energy."]}}